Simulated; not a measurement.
{"formula": "TiPd5Si", "space_group": "P4/mmm", "property": "magnetic moments under pressure", "method": {"name": "r²SCAN, from cells of slightly less and more volume with the shape and atoms relaxed, at 0 K", "program": "dft", "known_error": "In our tests of r²SCAN on three strongly magnetic metals, the net moment's fall with pressure was within 12% of the measured one in two of them, but three times too small in YFe₂, and in 29 crystals whose d ln m/d ln V was 1 or more, another meta-GGA found no magnetic order in half, and typically differed by a factor of two in the rest."}, "caution": "The crystal's structure or ground state is in some doubt; see the notes after the results.", "values": {"log_moment_slope_with_log_volume": null, "hydrostatic_bulk_modulus_GPa": 189}, "structure": {"cell": {"a": 3.927, "c": 6.777}, "sites": [["Ti", "1a", 0, 0, 0], ["Pd", "1c", 0.5, 0.5, 0], ["Pd", "4i", 0, 0.5, 0.2861], ["Si", "1d", 0.5, 0.5, 0.5]], "relaxed_in": "r²SCAN", "starting_structure": "a calculated one from the Alexandria database"}, "ground_state": {"method": "r²SCAN", "program": "dft", "energy_above_hull_meV_per_atom": 0, "magnetic_order": "antiferromagnetic", "kind_of_order_is_decided_in_this_method": false}, "notes_on_the_results": {"notes": ["With 2% less and more volume (steps of 0.02 in ln V), and the shape and atoms relaxed, in the same magnetic order, the pressure changes by +3.98 and −3.59 GPa, which is a bulk modulus of 189 GPa. Each 1% of volume changes a by 0.33% and c by 0.34%.", "The moments are too weak for a slope, at 0.038 μB per atom. From the squeezed cell to the stretched one, the integral of the spin density's size is 0.035, 0.038 and 0.042 μB per atom.", "The remaining notes are on the crystal's structure and ground state.", "The magnetic order is undecided, since the lowest states are too close to rank with confidence. DFT often gives a metal weak moments that the real one lacks, so this one's may not be real."]}, "run_times": {"this_property": ["r²SCAN relaxation in a fixed cell, 5 runs (14 atoms, 490 k-points, spin-polarised): from 21 s (1 step) to 38 s (3 steps) on 16 vCPUs, summing to 2.5 min."]}}